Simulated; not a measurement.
{"formula": "La3MnFeS7", "space_group": "P6_3", "property": "lattice thermal conductivity", "of": {"temperature_K": 600}, "method": {"name": "the phonons' Boltzmann equation with three-phonon, four-phonon and isotope scattering but none by spins, and wave-like tunnelling between branches, on forces from r²SCAN", "program": "The DFT code, phono3py 4.13 and FourPhonon 1.3, with our own scripts for the force constants", "known_error": "In our test of r²SCAN near 300 K on 7 crystals with such strongly damped phonons, it was typically a factor of 1.4 from the measured value, and mostly too low. None of those was a metal or a magnet, or held hydrogen."}, "notes": ["The crystal is taken as perfectly ordered, and any mixing of its elements on one kind of site, as in a solid solution, would usually lower the conductivity, and greatly if their masses differ widely.", "The conductivity is a mean over directions, for the perfect lattice as it is at 0 K, whether or not that survives to this temperature.", "The force constants were fitted to the forces in 58 randomly displaced supercells, with Born charges found by perturbation theory with PBEsol+U, on the crystal as relaxed in that, with a U of 3.5 eV on Fe and 3.9 eV on Mn.", "The forces are those of the antiferromagnetic state that was calculated, at 0 K. Heat that the spins carry is left out, and so is their scattering of phonons. That scattering would lower the lattice's part, above all where the spins are disordered. In our test at 300 K, MnF₂, MnO and MnTe, and NiO and Fe₂O₃ with a U, came out at 0.7 to 1.4 times their measured conductivities, but Cr₂O₃ at 3.4 times.", "The strongest bonds set the cubic forces' share, which says little of a loosely held atom.", "The carriers' medians are weighted by the heat that each mode carries, and that of the free path needn't be the product of the other two. These medians follow whichever modes still carry the heat, so more scattering can raise them.", "Branches are counted from the lowest at each wavevector.", "The phonons' mesh has 275 wavevectors, and a listed mode's share of the heat is that of all its equivalent wavevectors together. The modes nearest Γ also stand for the longer waves that the mesh misses, so their shares, and those of the lowest frequencies, depend on the mesh.", "Tunnelling between branches is in the conductivity, and is left out of the shares of the heat and of the medians.", "The grains' walls are taken to scatter every phonon. The values by axis within one grain have the bulk crystal's tunnelling.", "An element's sites are numbered in the order in which the structure lists them.", "The heat capacity and the diffusivity too are the vibrations' alone.", "Wavevectors q are in the reciprocal axes of the conventional cell.", "The remaining notes are on the crystal's structure and ground state.", "r²SCAN can choose the wrong magnetic order, or give one to a crystal that really has none."], "caution": "Some of these results are doubtful; see the notes after them.", "values": {"conductivity_W_per_m_K": 0.95, "conductivity_by_axis_W_per_m_K": {"a": 0.87, "b": 0.87, "c": 1.1}, "isotopically_pure_conductivity_W_per_m_K": 0.95, "conductivity_in_100_nm_grains_W_per_m_K": 0.81, "conductivity_by_axis_within_one_100_nm_grain_W_per_m_K": {"a": 0.74, "b": 0.74, "c": 0.95}, "frequency_below_which_heat_is_carried_in_100_nm_grains_cm-1": {"50%": 38, "90%": 105}, "percent_of_heat_by_the_lowest_three_branches_in_100_nm_grains": 74, "lattice_thermal_diffusivity_mm2_per_s": 0.53, "isochoric_heat_capacity_MJ_per_m3_K": 1.77, "heat_carriers": {"median_free_path_nm": 22, "median_speed_km_per_s": 2.3, "median_lifetime_ps": 6.4, "percent_of_heat_capacity_that_carries_half_the_heat": 0.32}, "frequency_below_which_heat_is_carried_cm-1": {"50%": 35, "90%": 93}, "percent_of_heat_by_frequency_cm-1": {"0 to 20": 9, "20 to 40": 51, "40 to 60": 22, "60 to 80": 6, "80 to 100": 2, "100 to 120": 3, "120 to 140": 1, "140 to 160": 2, "over 160": 4}, "percent_of_heat_by_branch": {"1": 27, "2": 27, "3": 25, "4": 2, "5": 2, "6": 1, "7 to 72": 15}, "modes_that_carry_the_most_heat": [{"branch": 3, "at": "q = (1/5, 0, 1/11)", "equivalent_wavevectors": 12, "frequency_cm-1": 42, "speed_km_per_s": 4.1, "lifetime_ps": 6.5, "percent_of_heat": 8.9}, {"branch": 3, "at": "q = (1/5, 0, 0)", "equivalent_wavevectors": 6, "frequency_cm-1": 35, "speed_km_per_s": 4.1, "lifetime_ps": 8.9, "percent_of_heat": 7.8}, {"branch": 1, "at": "q = (1/5, 0, 1/11)", "equivalent_wavevectors": 12, "frequency_cm-1": 21, "speed_km_per_s": 2.3, "lifetime_ps": 16, "percent_of_heat": 6.6}, {"branch": 2, "at": "q = (1/5, 0, 1/11)", "equivalent_wavevectors": 12, "frequency_cm-1": 24, "speed_km_per_s": 2.5, "lifetime_ps": 12, "percent_of_heat": 6.2}, {"branch": 2, "at": "q = (1/5, 0, 0)", "equivalent_wavevectors": 6, "frequency_cm-1": 20, "speed_km_per_s": 2.6, "lifetime_ps": 18, "percent_of_heat": 6.1}, {"branch": 1, "at": "q = (1/5, 0, 0)", "equivalent_wavevectors": 6, "frequency_cm-1": 20, "speed_km_per_s": 2.6, "lifetime_ps": 14, "percent_of_heat": 4.8}, {"branch": 3, "at": "q = (0, 0, 1/11)", "equivalent_wavevectors": 2, "frequency_cm-1": 21, "speed_km_per_s": 4.1, "lifetime_ps": 25, "percent_of_heat": 4.7}, {"branch": 1, "at": "q = (1/5, 0, 2/11)", "equivalent_wavevectors": 12, "frequency_cm-1": 28, "speed_km_per_s": 2.2, "lifetime_ps": 9.2, "percent_of_heat": 3.0}], "heat_capacity_weighted_anharmonic_linewidth_percent_of_frequency": 6.1, "cubic_forces_at_classical_thermal_displacements_percent_of_harmonic": 26, "four_phonon_percent_of_heat_carrying_phonons_scattering": 11, "tunnelling_percent_of_conductivity": 31}, "structure": {"cell": {"a": 10.28, "c": 6}, "sites": [["La", "6c", 0.1396, 0.3755, 0], ["Mn", "2a", 0, 0, 0.2261], ["Fe", "2b", "1/3", "2/3", 0.5844], ["S", "2b", "1/3", "2/3", 0.2129], ["S", "6c", 0.0871, 0.2335, 0.4689], ["S", "6c", 0.1012, 0.5828, 0.7249]], "relaxed_in": "r²SCAN", "starting_structure": "a calculated one from the Materials Project"}, "ground_state": {"method": "r²SCAN", "program": "dft", "energy_above_hull_meV_per_atom": 0, "magnetic_order": "antiferromagnetic"}, "notes_on_the_results": {"notes": ["The conductivity would be 9% higher without four-phonon scattering, and unchanged in the relaxation-time approximation.", "Our own correction for the longest sound waves, which phono3py's mesh samples poorly, gives 13% of the conductivity.", "Tunnelling isn't calculated again for the mean values without four-phonon scattering, with one isotope of each element and in grains, but is held at 0.30 W/(m K).", "By the fitted force constants, the lowest optical mode at Γ is 52 cm⁻¹, moving the atoms mostly perpendicular to c, with 77% of its kinetic energy on La and 19% on S (14% on S2); and the lowest mode of the waves that double the cell, at M, is 42 cm⁻¹, moving the atoms mostly perpendicular to c, with 76% of its kinetic energy on La and 18% on S.", "At 600 K its phonons are strongly damped. Heat then also shifts their frequencies, which is left out, and can change the value by a third or more.", "A separate calculation of its harmonic spectrum, by frozen waves, found no imaginary mode at its own wavevectors.", "The remaining notes are on the crystal's structure and ground state.", "Without a U, the gap in r²SCAN of a compound with moments on an open d shell can be several times too narrow."]}, "run_times": {"this_property": ["Drawing of randomly displaced supercells: 2 s on 4 vCPUs (AMD EPYC).", "r²SCAN single point, 62 runs (spin-polarised): from 28 s (72 atoms, 3 k-points) to 4.6 min (120 atoms, 12 k-points) on 16 vCPUs (AMD EPYC), summing to 71 min.", "PBEsol+U single point (24 atoms, 36 k-points, spin-polarised): 52 s on 4 vCPUs (AMD EPYC).", "PBEsol+U single point (24 atoms, 112 k-points, spin-polarised): 29 s on 16 vCPUs (AMD EPYC).", "PBEsol+U relaxation (24 atoms, 36 k-points, spin-polarised, 6 steps): 43 s on 16 vCPUs (AMD EPYC).", "PBEsol+U single point with band energies, 4 runs (24 atoms, 112 k-points, spin-polarised): from 49 s (bands at 20 k-points) to 57 s (bands at 32 k-points) on 16 vCPUs (AMD EPYC), summing to 3.5 min.", "PBEsol+U DFPT permittivity and Born charges with their ground state (24 atoms, 54 k-points, 288-point k-mesh for the field's response in a reduced basis, spin-polarised): 18 min on 32 vCPUs (Intel Xeon).", "phono3py and FourPhonon, phonon Boltzmann transport with three-phonon scattering and randomly sampled four-phonon processes, after a fit of force constants to given forces (24 atoms, 275 three-phonon q-points): 3.8 min on 16 vCPUs (AMD EPYC).", "Together these used 31 vCPU-hours."]}}